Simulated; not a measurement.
{"formula": "K2YPuO6", "space_group": "Fm-3m", "property": "magnetic ground state among collinear orders", "method": {"name": "r²SCAN", "program": "dft", "known_error": "On compounds of Ce, Yb and the actinides in our tests, it told rightly whether a magnet has a net moment or is an antiferromagnet in 29 of 41, and gave moments to 30 of 43 that have no magnetic order."}, "notes": ["The moments are spins alone, and a site's is that within a sphere whose radius is about 0.4 of its atom's shortest bond.", "The values with spin–orbit coupling rest on a further run, with no atom moved and the spins started along c. All the others leave it out. A small change in an actinide's spin doesn't show that the coupling matters little.", "A partly filled 5f shell has several states in r²SCAN, and a calculation can end in one that is up to 0.1 eV per atom above the lowest, with another gap and another ranking of the magnetic orders.", "The moments on plutonium are the spins alone, without the orbital moment, which opposes the spin and is usually as large or larger. The real moments on plutonium, and their order, may be quite different, or they may vanish.", "r²SCAN puts the filled 5f levels of plutonium too high and the empty ones too low, so the real gap may be much wider than r²SCAN's, as it was by 1.5 to 2 eV in our tests of three dioxides.", "With spin–orbit coupling a gap in r²SCAN is usually too narrow, so it needn't be nearer the real one than the gap without."], "caution": "Some of these results are doubtful; see the notes after them.", "structure": {"cell": {"a": 8.487}, "sites": [["K", "8c", 0.25, 0.25, 0.25], ["Y", "4a", 0, 0, 0], ["Pu", "4b", 0.5, 0.5, 0.5], ["O", "24e", 0.2643, 0, 0]], "relaxed_in": "r²SCAN", "starting_structure": "a calculated one from the Alexandria database"}, "values": {"magnetic_order": "antiferromagnetic", "kind_of_order_is_decided_in_this_method": true, "net_moment_μB_per_formula_unit": 0.0, "site_moments_μB": {"Pu": [1.16, -1.16], "O": [0.06, -0.06]}, "with_spin_orbit": {"sizes_of_spin_moments_μB": {"Pu": 1.07}}, "without_it_on_the_same_k_points": {"sizes_of_spin_moments_μB": {"Pu": 1.16}}, "list_of_orders": [{"order": "the ground state's order (spins opposed in half of the Pu–Pu pairs at 6.00 Å)", "energy_meV_per_magnetic_atom": -2.9}, {"order": "parallel spins", "energy_meV_per_magnetic_atom": 0}, {"order": "spins opposed in 2/3 of the Pu–Pu pairs at 6.00 Å", "energy_meV_per_magnetic_atom": 0.4}, {"order": "no moments", "energy_meV_per_magnetic_atom": 700}]}, "ground_state": {"method": "r²SCAN", "program": "dft", "energy_above_hull_meV_per_atom": 0}, "notes_on_the_results": {"notes": ["By their coarse meshes of k-points, the list's energies can be several meV off.", "Spins are opposed in half of the Pu–Pu pairs at 6.00 Å and in all at 8.49 Å. The spins form alternating (111) layers, 4.9 Å apart. With its spins parallel, the net moment is 1.00 μB per formula unit, which counts the spin outside the spheres too.", "This is the lowest state found from four collinear starts. The list's distances and energies, per Pu, are from rougher runs with fewer k-points, on the structure relaxed from parallel spins. With the full k-points, and relaxed only where that promised a gain, this state lies 2.8 meV per Pu below parallel spins. Relaxing this order promised next to no gain, so its structure is the one to which the parallel start relaxed. In the list, the state at +700 is a metal."]}}